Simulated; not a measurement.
{"series": "Loss of Me from SiMe2Z2 as a radical, in the gas", "what_changes": "the ligand Z, which stays", "about": "These values are gathered from the members' own records, and the series may have further members that aren't given here. A pair of members is compared in the methods that have both. The methods disagree on it if two put it in opposite orders, each by more than any stated margin, and it's otherwise too close to tell if one is within that margin. Signs are counted likewise. A percentage is null where the mean size is within the margin. Agreement between methods doesn't show that they're right.", "quantities": [{"quantity": "the reaction's enthalpy at 298 K, in kJ/mol", "methods_and_checks": ["Single points, in Gaussian bases, on PBE0-D3(BJ) structures, with shared vibrational and spin–orbit terms. CCSD(T) is in a triple-zeta basis, with MP2's correction to quadruple zeta. A member may never have been made. The check that follows covers only the members that are marked as within it. On 36 measured main-group bond enthalpies (nearly all to H, halogens or alkyls, and none of them to Ga or In), ωB97M-V is off by a mean of 10 kJ/mol (3.1%), and passes the marks that were set beforehand."], "members": [{"member": "SiH2Me2 (Z = H)", "note": "It's within the check.", "ωB97M-V": 383.7, "PBE0-D3(BJ)": 364.2, "r²SCAN-D4": 347.4, "ωB97M(2)": 383.0, "CCSD(T)": 373.5}, {"member": "SiMe2F2 (Z = F)", "note": "It's within the check.", "ωB97M-V": 417.3, "PBE0-D3(BJ)": 396.1, "r²SCAN-D4": 380.7, "ωB97M(2)": 415.1, "CCSD(T)": 408.9}, {"member": "SiMe2Cl2 (Z = Cl)", "note": "It's within the check.", "ωB97M-V": 398.7, "PBE0-D3(BJ)": 377.0, "r²SCAN-D4": 359.8, "ωB97M(2)": 398.4, "CCSD(T)": 389.7}, {"member": "SiMe2(NH2)2 (Z = NH2, amido)", "note": "It's within the check.", "ωB97M-V": 396.8, "PBE0-D3(BJ)": 373.6, "r²SCAN-D4": 357.1, "ωB97M(2)": 395.3, "CCSD(T)": 387.2}, {"member": "SiMe2(NMe2)2 (Z = NMe2, dimethylamido)", "note": "It's within the check.", "ωB97M-V": 394.1, "PBE0-D3(BJ)": 369.9, "r²SCAN-D4": 351.5, "ωB97M(2)": 390.3, "CCSD(T)": 381.8}, {"member": "SiMe2(OH)2 (Z = OH, hydroxo)", "note": "It's within the check.", "ωB97M-V": 405.9, "PBE0-D3(BJ)": 383.5, "r²SCAN-D4": 366.8, "ωB97M(2)": 404.1, "CCSD(T)": 396.9}, {"member": "SiMe2(OMe)2 (Z = OMe, methoxo)", "note": "It's within the check.", "ωB97M-V": 409.5, "PBE0-D3(BJ)": 385.3, "r²SCAN-D4": 369.4, "ωB97M(2)": 405.8, "CCSD(T)": 398.9}], "agreement": {"margin": 4.0, "all methods": {"on_each_member's_sign": {"agree": 7, "disagree": 0}, "on_each_pair's_order": {"agree": 18, "disagree": 0, "too_close_to_tell": 3}}, "PBE0-D3(BJ) against ωB97M-V": {"on_each_member's_sign": {"agree": 7, "disagree": 0}, "on_each_pair's_order": {"agree": 18, "disagree": 0, "too_close_to_tell": 3}, "mean_difference": -22.3, "mean_absolute_difference_as_percent_of_the_mean_size": 5.6, "mean_absolute_difference_in_changes_between_members_as_percent_of_their_mean_size": 15.4}, "r²SCAN-D4 against ωB97M-V": {"on_each_member's_sign": {"agree": 7, "disagree": 0}, "on_each_pair's_order": {"agree": 18, "disagree": 0, "too_close_to_tell": 3}, "mean_difference": -39.0, "mean_absolute_difference_as_percent_of_the_mean_size": 9.7, "mean_absolute_difference_in_changes_between_members_as_percent_of_their_mean_size": 19.0}, "ωB97M(2) against ωB97M-V": {"on_each_member's_sign": {"agree": 7, "disagree": 0}, "on_each_pair's_order": {"agree": 18, "disagree": 0, "too_close_to_tell": 3}, "mean_difference": -2.0, "mean_absolute_difference_as_percent_of_the_mean_size": 0.5, "mean_absolute_difference_in_changes_between_members_as_percent_of_their_mean_size": 12.2}, "CCSD(T) against ωB97M-V": {"on_each_member's_sign": {"agree": 7, "disagree": 0}, "on_each_pair's_order": {"agree": 18, "disagree": 0, "too_close_to_tell": 3}, "mean_difference": -9.87, "mean_absolute_difference_as_percent_of_the_mean_size": 2.5, "mean_absolute_difference_in_changes_between_members_as_percent_of_their_mean_size": 11.4}}}, {"quantity": "the length of the bond that breaks, in Å", "methods_and_checks": ["Relaxed in PBE0-D3(BJ), in the DFT code. On 33 measured gas-phase bond lengths, PBE0-D3(BJ) is off by a mean of 0.009 Å (0.5%), and passes the marks that were set beforehand."], "members": [{"member": "SiH2Me2 (Z = H)", "PBE0-D3(BJ)": 1.871}, {"member": "SiMe2F2 (Z = F)", "PBE0-D3(BJ)": 1.844}, {"member": "SiMe2Cl2 (Z = Cl)", "PBE0-D3(BJ)": 1.85}, {"member": "SiMe2(NH2)2 (Z = NH2, amido)", "PBE0-D3(BJ)": 1.871}, {"member": "SiMe2(NMe2)2 (Z = NMe2, dimethylamido)", "PBE0-D3(BJ)": 1.873}, {"member": "SiMe2(OH)2 (Z = OH, hydroxo)", "PBE0-D3(BJ)": 1.856}, {"member": "SiMe2(OMe)2 (Z = OMe, methoxo)", "PBE0-D3(BJ)": 1.856}]}]}